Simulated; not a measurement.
{"formula": "BaSnSi3O9", "space_group": "P-6c2", "property": "band gap", "method": {"name": "HSE06, without phonons or spin–orbit coupling, but for the values that name the coupling", "program": "dft"}, "notes": ["The change that spin–orbit coupling makes to the gap is from HSE06 made self-consistent with it."], "structure": {"cell": {"a": 6.753, "c": 9.888}, "sites": [["Ba", "2a", 0, 0, 0], ["Sn", "2c", "1/3", "2/3", 0], ["Si", "6k", 0.4479, 0.0503, 0.25], ["O", "6k", 0.4174, 0.2774, 0.25], ["O", "12l", 0.0873, 0.41, 0.1144]], "relaxed_in": "r²SCAN", "starting_structure": "a measured one from the Crystallography Open Database"}, "values": {"band_gap_eV": 5.8, "gap_type": "indirect", "valence_top_at": "M", "conduction_bottom_at": "Γ", "least_direct_gap_eV": 6.02, "least_direct_gap_at": "Γ", "band_gap_with_spin_orbit_eV": 5.8, "least_direct_gap_with_spin_orbit_eV": 6.02}, "ground_state": {"method": "r²SCAN", "program": "dft", "energy_above_hull_meV_per_atom": 0, "band_gap_eV": 4.66, "band_gap_with_spin_orbit_eV": 4.66, "magnetic_order": "none"}, "notes_on_the_results": {"on_the_method": {"known_error": "In our tests on crystals other than halides to which it gave 4 to 6 eV, HSE06 missed 14 measured band gaps by 0.4 eV on average, nearly always too narrow, and 28 edges of absorption by as much, either way."}}, "run_times": {"this_property": ["HSE06 single point with band energies (28 atoms, 18 k-points, bands at 1 k-point): 60 s on 16 vCPUs (Intel Xeon).", "HSE06+SOC single point with band energies (28 atoms, 18 k-points, bands at 1 k-point): 3.1 min on 32 vCPUs (AMD EPYC).", "Together these used 1.9 vCPU-hours."]}}